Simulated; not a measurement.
{"formula": "LaCuHf2N4", "space_group": "Cmcm", "property": "point defect", "of": {"defect": "Mg on La's site"}, "method": {"name": "r²SCAN supercell at one k-point, searched from several starting structures in PBEsol, corrected for its size, and set against HSE06's band edges", "program": "VASP 6.6.1, with our DFT code for the band edges and the permittivity, and pydefect 0.10.1 for the correction", "known_error": "Twenty-four acceptors' levels were 0.26 eV from measured ones on average, and mostly too deep, and localised holes were up to 0.8 eV too deep; formation energies were 0.5 eV off for Schottky and Frenkel pairs, nearly all in halides, and a like calculation of neutral oxygen vacancies was 0.8 eV off."}, "notes": ["Charges from +1 to −1 were calculated, in a supercell of 80 atoms whose images lie 9.9 Å apart. There, at one mean-value k-point, away from Γ, VASP relaxed nine defect structures with PBEsol, and then, with r²SCAN, the best at each charge that the defect held. A relaxation stops, often at its first step in the second functional, once it is predicted to gain under 4 meV more in the first or 8 meV in the second, and that gain is counted. One that runs out of steps may have up to 50 meV left. The size correction (after Kumagai and Oba) uses a static permittivity of 37 to 90 by axis, from our DFT code's perturbation theory with r²SCAN. That functional gives this crystal a direct gap of only 0.50 eV, so the permittivity is a rough one, from a coarse k-mesh that avoids the points of high symmetry.", "Only the nearest neighbours are listed, so longer bonds may be left out."], "caution": "Some of these results are doubtful; see the notes after them.", "values": {"host_band_gap_eV": 1.01, "stable_charges": [0, -1], "further_charges_may_be_stable": true, "transition_levels": [{"charges": "0/-1", "above_valence_band_eV": 0.08, "below_conduction_band_eV": 0.92}], "formation_energy_with_fermi_level_at_valence_band_top_eV": {"0": 2.65, "-1": 2.73}, "formation_energy_with_fermi_level_in_mid_gap_eV": 2.22, "growth_for_these_energies": {"chemical_potentials_from_elements_at_0_K_eV": {"Mg": -2.01, "La": -2.98}, "in_equilibrium_with": ["the phases into which the crystal would decompose, in its place", "solid LaN₂ from OQMD", "solid LaHf₃N₅ from our own calculations", "solid LaN from our own calculations", "solid MgHfN₂ (structure by analogy)"]}, "unpaired_electrons": {"0": 1, "-1": 0}}, "structure": {"cell": {"a": 3.302, "b": 10.955, "c": 11.208}, "sites": [["La", "4c", 0, 0.1028, 0.25], ["Cu", "4c", 0, 0.8375, 0.25], ["Hf", "8f", 0, 0.3657, 0.0556], ["N", "4a", 0, 0, 0], ["N", "4c", 0, 0.4417, 0.25], ["N", "8f", 0, 0.2634, 0.6051]], "relaxed_in": "r²SCAN", "starting_structure": "a calculated one from the Alexandria database"}, "ground_state": {"method": "r²SCAN", "program": "our DFT code", "energy_above_hull_meV_per_atom": 38, "magnetic_order": "none"}, "notes_on_the_results": {"notes": ["Aligned by the mean electrostatic potential, HSE06's valence-band top lies 0.56 eV below r²SCAN's, and its conduction-band bottom level with r²SCAN's, whose gap is 0.45 eV with the supercell's settings. These values leave out spin–orbit coupling, which hardly changes the ground state's gap. Unless it is said below, a deep level stays put while those edges move, so its depth changes by that edge's shift.", "At the level (0/−1) the hole is localised on a single Cu (one with 4 N neighbours), though it is at the point of spreading. Its energy is taken from the orbital that it empties, in the distorted cell with that orbital filled, since r²SCAN would spread it out, and moves with the valence-band top from r²SCAN to HSE06. In our tests holes that spread this far over their neighbours came out 0.2 to 0.3 eV too deep in a cell of the usual size. So this acceptor may really be shallow. It isn't known whether the defect can turn positive, since no starting structure put a second hole into the first one's distortion.", "At a charge of −1, it has 5 N at 2.19 to 2.48 Å and 1 Cu at 2.75 Å, where La had 6 N at 2.42 to 2.74 Å and 1 Cu at 2.91 Å (of which 2 N are now 3.50 Å away), and lies 0.8 Å off the site. At a charge of 0 the defect has the localised hole. 28% of its orbital is on one Cu, with 18% in all on two more Cu and 18% in all on two N nearby. The first Cu's 4 bonds to N, of 1.96 to 2.00 Å, change by between −0.04 and +0.02 Å. Farther out, two Cu at 3.27 Å move most, by 0.07 Å inwards.", "By these energies the crystal can't form from N₂ at 1000 K and 1 bar (−1.03 eV for N), so, of the growths that its competing phases allow, the one that needs the least of that gas is taken, whether or not it is the best. These energies put the crystal 38 meV per atom above its competing phases of other formulas, so it is taken as level with them, which narrows the chemical potentials' range or fixes them.", "These further numbers aren't settled. The distortion that traps the hole costs 0.27 eV, so that its light would peak at 0.65 eV.", "With the Fermi level at the valence-band top, the formation energy is 4.64 eV at a charge of +1. By these runs that charge is never stable, and in a larger cell the defect may not keep it.", "The remaining notes are on the crystal's structure and ground state.", "In r²SCAN, a gap as narrow as this crystal's is often half the real one, or less."]}, "run_times": {"this_property": ["Our DFT code, r²SCAN single point (16 atoms, 48 k-points): 12 s on 4 vCPUs (AMD EPYC).", "Our DFT code, HSE06 single point with band energies (16 atoms, 96 k-points, bands at 2 k-points): 3.9 min on 16 vCPUs (AMD EPYC).", "Our DFT code, r²SCAN single point with band energies (16 atoms, 96 k-points, bands at 4 k-points): 17 s on 4 vCPUs (AMD EPYC).", "Our DFT code, r²SCAN DFPT permittivity and Born charges with their ground state (16 atoms, 40 k-points): 3.6 min on 16 vCPUs (AMD EPYC).", "Our DFT code, r²SCAN DFPT Γ-point phonons with their ground state (16 atoms, 40 k-points): 23 min on 16 vCPUs (AMD EPYC).", "pydefect, finite-size charge corrections, 14 runs: 2 to 4 s each on 4 vCPUs (Intel Xeon), summing to 36 s.", "Its runs, timed or not, include those on the perfect crystal, and any on an element, but not those behind its hull of competing phases."]}}